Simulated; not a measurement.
{"formula": "Mg2MnO4", "space_group": "Cmmm", "property": "magnetic ground state among collinear orders", "method": {"name": "r²SCAN+U (U = 1.7 eV on Mn)", "program": "dft", "known_error": "On oxides and halides with a U in our tests, it told rightly whether a magnet has a net moment or is an antiferromagnet in 158 of 184, missed measured ordered moments by 0.3 μB on average, and gave an order to 10 of 11 that really have none. Its competing phases and elements may have used one too. Put on one zero, their energies agreed within 0.13 meV per atom in nine of ten, but about one magnetic run in fifty ended in another state."}, "notes": ["The moments are spins alone, and a site's is that within a sphere whose radius is about 0.4 of its atom's shortest bond.", "In our tests on oxides, the gap in r²SCAN with a U missed measured ones by 0.5 eV on average, and was about as often too wide as too narrow."], "caution": "Some of these results are doubtful; see the notes after them.", "structure": {"cell": {"a": 5.943, "b": 8.339, "c": 2.906}, "sites": [["Mg", "4e", 0.25, 0.25, 0], ["Mn", "2c", 0.5, 0, 0.5], ["O", "4g", 0.289, 0, 0], ["O", "4j", 0, 0.2723, 0.5]], "relaxed_in": "r²SCAN+U (U = 1.7 eV on Mn)", "starting_structure": "a calculated one from the Alexandria database"}, "values": {"magnetic_order": "antiferromagnetic", "kind_of_order_is_decided_in_this_method": true, "net_moment_μB_per_formula_unit": 0.0, "site_moments_μB": {"Mn": [2.66, -2.66]}, "list_of_orders": [{"order": "the ground state's order (spins opposed in none of the Mn–Mn pairs at 2.91 Å and all at 5.12 Å)", "energy_meV_per_magnetic_atom": -2.1}, {"order": "spins opposed in none of the Mn–Mn pairs at 2.91 Å and half at 5.12 Å", "energy_meV_per_magnetic_atom": -1.1}, {"order": "parallel spins", "energy_meV_per_magnetic_atom": 0}, {"order": "spins opposed in half of the Mn–Mn pairs at 2.91 Å and all at 5.12 Å", "energy_meV_per_magnetic_atom": 7.7}, {"order": "spins opposed in all of the Mn–Mn pairs at 2.91 Å and none at 5.12 Å", "energy_meV_per_magnetic_atom": 23}]}, "ground_state": {"method": "r²SCAN+U", "program": "dft", "energy_above_hull_meV_per_atom": 9}, "notes_on_the_results": {"notes": ["By their coarse meshes of k-points, the list's energies can be several meV off.", "The crystal lies 9 meV per atom above another structure of this formula, one built by analogy with a form of Mg₂TiO₄, in space group P4_122.", "Spins are parallel out to 2.91 Å, and opposed in all of the Mn–Mn pairs at 5.12 Å and in none at 5.81 Å. The spins form alternating (010) layers, 4.2 Å apart.", "This is the lowest state found from nine collinear starts. The list's distances and energies, per Mn, are from rougher runs with fewer k-points, on the structure relaxed from parallel spins. With the full k-points, and relaxed only where that promised a gain, this state lies 2.1 meV per Mn below parallel spins. Relaxing this order promised next to no gain, so its structure is the one to which the parallel start relaxed. The list leaves out further states, from +8.1 up."]}}